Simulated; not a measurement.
{"material": "Mg(0001) on B-ended TaB₂(0001) (aluminium diboride structure)", "family": "metal films on borides", "design": {"metal": "Mg(0001)", "substrate": "TaB2(0001):B"}, "interface": "Mg(0001) on B-ended TaB₂(0001) (aluminium diboride structure)", "metal_structure": "hcp", "model": "A clean film on a clean face, at 0 K. It is strained to a common cell with at least six of its atoms to a layer, and never to a smaller one or a multiple of that, even where the two lattices match, so it usually meets the face at many different sites. The work of adhesion is the work to part them, or twice the metal's surface energy if that is less. The contact angle follows from it by the Young–Dupré equation.", "method": "r²SCAN+rVV10 with PAW at 450 eV, in the DFT code. The learned potential PET-MAD searched for the face's reconstruction and the film's placing, and DFT relaxed the lowest that it found, with the ceramic's lower half held and the film's outer layers rigid. There is no dipole correction. Each material's crystal and surface energy, and an insulator's band edges, were calculated once beforehand, and aren't among this design's timed runs.", "check_against_measurements": {"summary": "The work of adhesion was compared with published wetting, mostly read at second hand (Samsonov 1973, Passerone 2006 and 2007, and others). Nearly all is of liquid drops, whose works were divided by 0.78, the median ratio of the liquids' measured tensions to the calculated surface energies. On 18 pairs, changes were 1.21 J/m² off, against 1.36 for predicting none. All 18 were calculated to wet fully, though 13 were measured at over 90°, perhaps on oxidised faces. Each value is then twice the metal's surface energy, whatever the substrate. With one disputed pair, Cu on TiB₂, the method is no better than predicting no change. The height is unchecked. Those pairs are all on TiB₂, ZrB₂ and HfB₂, so the other borides are unchecked, as are films of Sb, Bi and compounds.", "properties": {"work of adhesion": {"bar": "missed, with an error in a change of 1.21 J/m² where at most 0.45 was allowed, and 55% of signs right where 80% were needed", "least_change_taken_as_resolved": "1.3 J/m²"}}}, "known_limit": "The work to part is the strained film's, while the metal's surface energy is the unstrained one. The contact angle, the cap on the work of adhesion and any interface energy therefore mix the two, and may be biased where the strain changes the film's area by over 5%, as it does in this cell. The size of that bias wasn't calculated.", "caution": "Some of these results are doubtful; see the notes after them.", "work_of_adhesion_J_per_m2": 1.33, "work_to_part_J_per_m2": 2.83, "work_to_part_before_sides_relax_J_per_m2": 3.12, "work_to_part_by_PET_MAD_J_per_m2": 2.63, "given_back_as_sides_relax_J_per_m2": {"film": 0.23, "ceramic": 0.05}, "contact_angle_degrees": 0, "metal_surface_energy_J_per_m2": 0.66, "ceramic_surface_energy_mean_of_both_faces_J_per_m2": 2.98, "first_layer_above_highest_ceramic_atom_angstrom": 1.75, "first_layer_to_nearest_ceramic_atom": {"Mg–B": {"least_angstrom": 2.45, "mean_angstrom": 2.48, "film_atoms": 7, "film_atoms_near_the_least": 7, "near_means_within_angstrom": 0.35}, "Mg–Ta": {"least_angstrom": 3.45, "mean_angstrom": 3.47, "film_atoms": 7, "film_atoms_near_the_least": 7, "near_means_within_angstrom": 0.35}}, "in_the_top_angstrom_of_a_cell_of_the_bare_face": "2 B", "area_angstrom2": 57.7, "film_principal_strains": [-0.0307, -0.0307], "angle_as_laid_between_film_shortest_in_plane_bond_and_face_shortest_repeat_degrees": 21.8, "k_mesh": [4, 4, 1], "structure_relaxed_by_PET_MAD": {"cell_angstrom": [[-1.543, 8.018, 0.0], [-6.173, -5.346, 0.0], [0.0, 0.0, 28.83]], "elements": ["B", "B", "B", "B", "B", "B", "B", "B", "B", "B", "B", "B", "B", "B", "Ta", "Ta", "Ta", "Ta", "Ta", "Ta", "Ta", "B", "B", "B", "B", "B", "B", "B", "B", "B", "B", "B", "B", "B", "B", "Ta", "Ta", "Ta", "Ta", "Ta", "Ta", "Ta", "B", "B", "B", "B", "B", "B", "B", "B", "B", "B", "B", "B", "B", "B", "Ta", "Ta", "Ta", "Ta", "Ta", "Ta", "Ta", "Mg", "Mg", "Mg", "Mg", "Mg", "Mg", "Mg", "Mg", "Mg", "Mg", "Mg", "Mg", "Mg", "Mg", "Mg", "Mg", "Mg", "Mg", "Mg", "Mg", "Mg", "Mg", "Mg", "Mg", "Mg", "Mg", "Mg", "Mg"], "positions_angstrom": [[-6.171, -1.782, 13.689], [-4.622, 0.89, 13.693], [-3.087, 3.567, 13.694], [-6.171, 3.56, 13.693], [-3.084, -1.787, 13.689], [-1.544, 0.892, 13.69], [-1.536, 6.238, 13.69], [-4.624, -0.895, 13.688], [-3.083, 1.78, 13.694], [-1.54, 4.461, 13.688], [-4.629, 4.454, 13.691], [-1.539, -0.891, 13.693], [-6.176, -3.565, 13.688], [-6.168, 1.781, 13.694], [-6.173, 0.001, 11.975], [-4.63, 2.672, 11.978], [-3.088, 5.346, 11.976], [-4.631, -2.674, 11.975], [-3.087, -0.0, 11.976], [-1.546, 2.673, 11.976], [-0.001, -0.0, 11.977], [-6.173, -1.781, 10.333], [-4.63, 0.892, 10.332], [-3.087, 3.565, 10.332], [-6.173, 3.564, 10.333], [-3.087, -1.781, 10.333], [-1.544, 0.892, 10.333], [-1.544, 6.237, 10.332], [-4.63, -0.891, 10.332], [-3.087, 1.782, 10.332], [-1.543, 4.455, 10.332], [-4.63, 4.455, 10.332], [-1.544, -0.89, 10.332], [-6.173, -3.563, 10.332], [-6.173, 1.782, 10.332], [-6.172, -0.0, 8.665], [-4.629, 2.673, 8.665], [-3.086, 5.346, 8.665], [-4.629, -2.673, 8.665], [-3.086, -0.0, 8.665], [-1.543, 2.673, 8.665], [0.0, 0.0, 8.665], [-6.174, -1.782, 7.003], [-4.63, 0.89, 7.003], [-3.087, 3.563, 7.003], [-6.174, 3.563, 7.003], [-3.087, -1.782, 7.003], [-1.544, 0.89, 7.003], [-1.544, 6.236, 7.003], [-4.629, -0.89, 7.002], [-3.086, 1.782, 7.002], [-1.542, 4.455, 7.002], [-4.629, 4.455, 7.002], [-1.542, -0.89, 7.002], [-6.172, -3.563, 7.002], [-6.172, 1.782, 7.002], [-6.173, -0.0, 5.5], [-4.63, 2.673, 5.5], [-3.086, 5.345, 5.5], [-4.63, -2.673, 5.5], [-3.086, -0.0, 5.5], [-1.543, 2.673, 5.5], [-0.0, -0.0, 5.5], [-6.131, 0.007, 15.392], [-4.616, 2.67, 15.428], [-3.077, 5.366, 15.409], [-3.066, -0.036, 15.415], [-1.577, 2.705, 15.394], [-7.725, 2.679, 15.418], [-4.656, -2.717, 15.398], [-4.204, -1.983, 18.176], [-3.835, 1.03, 18.089], [-3.356, 4.011, 18.076], [-2.924, 7.108, 18.057], [-0.865, 2.1, 18.155], [-6.726, -0.173, 18.217], [-6.213, 2.918, 18.07], [-4.899, -0.399, 20.767], [-4.458, 2.656, 20.767], [-4.017, 5.71, 20.767], [-2.033, 0.747, 20.767], [-1.592, 3.801, 20.767], [-7.324, 1.51, 20.767], [-5.34, -3.454, 20.767], [-4.238, -2.054, 23.33], [-3.797, 1.001, 23.33], [-3.356, 4.056, 23.33], [-2.915, 7.11, 23.33], [-0.931, 2.147, 23.33], [-6.663, -0.144, 23.33], [-6.222, 2.91, 23.33]]}, "structure_relaxed_by_DFT": {"cell_angstrom": [[-1.543, 8.018, 0.0], [-6.173, -5.346, 0.0], [0.0, 0.0, 28.83]], "elements": ["B", "B", "B", "B", "B", "B", "B", "B", "B", "B", "B", "B", "B", "B", "Ta", "Ta", "Ta", "Ta", "Ta", "Ta", "Ta", "B", "B", "B", "B", "B", "B", "B", "B", "B", "B", "B", "B", "B", "B", "Ta", "Ta", "Ta", "Ta", "Ta", "Ta", "Ta", "B", "B", "B", "B", "B", "B", "B", "B", "B", "B", "B", "B", "B", "B", "Ta", "Ta", "Ta", "Ta", "Ta", "Ta", "Ta", "Mg", "Mg", "Mg", "Mg", "Mg", "Mg", "Mg", "Mg", "Mg", "Mg", "Mg", "Mg", "Mg", "Mg", "Mg", "Mg", "Mg", "Mg", "Mg", "Mg", "Mg", "Mg", "Mg", "Mg", "Mg", "Mg", "Mg", "Mg"], "positions_angstrom": [[-6.175, -1.782, 13.66], [-4.629, 0.889, 13.663], [-3.088, 3.564, 13.666], [-6.174, 3.563, 13.664], [-3.089, -1.786, 13.661], [-1.546, 0.891, 13.66], [-1.542, 6.237, 13.66], [-4.628, -0.894, 13.66], [-3.084, 1.782, 13.661], [-1.542, 4.457, 13.66], [-4.632, 4.455, 13.658], [-1.542, -0.891, 13.668], [-6.175, -3.565, 13.658], [-6.171, 1.78, 13.66], [-6.176, -0.002, 11.946], [-4.63, 2.672, 11.951], [-3.085, 5.343, 11.951], [-4.626, -2.668, 11.947], [-3.088, 0.001, 11.95], [-1.54, 2.668, 11.948], [0.0, -0.0, 11.95], [-6.172, -1.784, 10.314], [-4.629, 0.89, 10.317], [-3.087, 3.562, 10.318], [-6.172, 3.562, 10.318], [-3.086, -1.784, 10.317], [-1.543, 0.889, 10.317], [-1.543, 6.235, 10.316], [-4.629, -0.89, 10.315], [-3.087, 1.782, 10.317], [-1.544, 4.455, 10.315], [-4.629, 4.455, 10.318], [-1.543, -0.89, 10.318], [-6.173, -3.564, 10.316], [-6.173, 1.783, 10.317], [-6.172, 0.0, 8.665], [-4.629, 2.673, 8.665], [-3.086, 5.346, 8.665], [-4.629, -2.673, 8.665], [-3.086, 0.0, 8.665], [-1.543, 2.673, 8.665], [0.0, 0.0, 8.665], [-6.174, -1.782, 7.003], [-4.63, 0.89, 7.003], [-3.087, 3.563, 7.003], [-6.174, 3.563, 7.003], [-3.087, -1.782, 7.003], [-1.544, 0.89, 7.003], [-1.544, 6.236, 7.003], [-4.629, -0.89, 7.002], [-3.086, 1.782, 7.002], [-1.542, 4.455, 7.002], [-4.629, 4.455, 7.002], [-1.542, -0.89, 7.002], [-6.172, -3.563, 7.002], [-6.172, 1.782, 7.002], [-6.173, -0.0, 5.5], [-4.63, 2.673, 5.5], [-3.086, 5.345, 5.5], [-4.63, -2.673, 5.5], [-3.086, -0.0, 5.5], [-1.543, 2.673, 5.5], [-0.0, -0.0, 5.5], [-6.127, 0.009, 15.393], [-4.618, 2.67, 15.446], [-3.077, 5.367, 15.431], [-3.07, -0.034, 15.432], [-1.58, 2.71, 15.411], [-7.727, 2.68, 15.436], [-4.663, -2.718, 15.405], [-4.213, -1.992, 18.179], [-3.835, 1.028, 18.133], [-3.354, 4.012, 18.127], [-2.928, 7.11, 18.098], [-0.88, 2.107, 18.179], [-6.722, -0.164, 18.208], [-6.218, 2.924, 18.118], [-4.9, -0.398, 20.747], [-4.459, 2.657, 20.747], [-4.018, 5.711, 20.747], [-2.034, 0.748, 20.747], [-1.594, 3.802, 20.747], [-7.325, 1.511, 20.747], [-5.341, -3.453, 20.747], [-4.239, -2.053, 23.31], [-3.798, 1.002, 23.31], [-3.357, 4.057, 23.31], [-2.916, 7.111, 23.31], [-0.932, 2.148, 23.31], [-6.664, -0.143, 23.31], [-6.223, 2.911, 23.31]]}, "work_of_adhesion_is_capped": "The calculated work to part is larger than the metal's own work of cohesion, so the work of adhesion is the latter. The work to part is the interface's, and a margin of under about 0.1 J/m² doesn't settle which would break first.", "notes_on_the_results": {"warnings": ["The first layer's atoms have moved sideways against one another by 1.1 Å in rms, so that layer has turned or rearranged under the rest of the film, and the results are for that structure. In PET-MAD this placing takes 2.63 J/m² to part, against a median of 2.63 for all 16.", "Relaxed from where they part, the two sides would give 3.04 J/m². The work to part is less, since a side lies lower when it's relaxed as it was first made."]}, "run_times": ["search of a film's placings with PET-MAD (91 atoms): 44 s on 16 vCPUs (Intel Xeon).", "r²SCAN+rVV10 relaxation of a slab, 5 runs (28 to 91 atoms): 35 to 151 s each on 16 vCPUs (AMD EPYC)."]}